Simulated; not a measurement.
{"film": "amorphous In–Ga–Zn oxide (In:Ga:Zn = 4:2:3)", "defect": "an oxygen vacancy", "method": "Plane-wave PAW DFT in VASP 6.6.1, with the potentials In_d, Ga_d_GW, Zn, O and H, at 450 eV, in a periodic amorphous cell of about 72 metal atoms, made self-consistent at the one k-point (¼, ¼, ¼). Each run begins with a rough one in PBEsol, which in a charged cell gives a BRMIX warning, as it starts from neutral atoms. Every run is a single point at a structure that r²SCAN relaxed in our DFT code, in a cell that a learned potential had quenched. A defect's structure is a minimum from a search about one site. It needn't be the lowest there, nor its charge the stable one. The cell has one defect for about 100 O, and a uniform background cancels any charge. Its O are matched to the perfect film's by the least movement, which also names any vacant site, and a distance from the defect is from the nearest of that site and its H. The O K edge is the absorption of X-rays by one O's 1s electron, in the dipole approximation, as the mean of three polarisations. The cell is made self-consistent, without spin, with a whole 1s electron or half of one taken from that O and from the cell, in the meta-GGA r²SCAN or LAK. With that density held, the empty levels are found at four special k-points. A line's energy is its level, plus the cost in total energy of the whole hole in the same functional, plus one constant for each method, which puts crystalline ZnO's highest peak at 537.6 eV, the median of seven published spectra, which span 1.1 eV. Lines are Gaussians, 1 eV wide at half height, and there are no vibrations or excitations of a second electron. Everything is for 528 to 548 eV. The edge is where the cross-section first reaches 0.25 Mb, the mean energy is weighted by it, and a peak is a maximum that stands out by 3% of the highest. An initial-state shift is the depth of r²SCAN's 1s level with no hole, less the mean in the perfect cell. For that, the levels of the half of the atoms that lie furthest from the defect are aligned with the perfect cell's. The O is the hydroxyl's, or at a vacancy the one within 4 Å whose level the vacancy changes most, up or down. It's compared with the O at the same site of the perfect film. A film's spectrum would be the mean over all its O. In, Ga and Zn count as bonded to O within 2.65, 2.35 and 2.5 Å, and to H within 2.45, 2.2 and 2.25, and H to O within 1.3.", "film's_making": "The film is modelled by 6 cubic, periodic and stoichiometric cells of 168 atoms, with no surface and no hydrogen of their own. A learned potential cooled each from a melt, at 10 K/ps from 1,900 to 700 K, at no pressure. 2 more of this film's cells were dropped for beginning to crystallise. r²SCAN relaxed the cells to zero pressure, though a cube keeps a shear stress of about 1 GPa, and aged them: it put a vacancy (neutral, and +2) or a proton at each O, or a hydride beside each metal atom, relaxed, undid that and relaxed again, and kept any form that was over 0.04 eV lower with no O–O or metal–metal bond. A wider search can still find lower ones. A sputtered or ALD film isn't made so, and its structure may differ.", "known_errors": "At three sites in r²SCAN with a whole hole, a 3×3×3 mesh in place of the four k-points changed the cross-section by 1% on average, and moved the edge and peaks by at most 0.1 eV, though a faint peak can come or go. No larger cell was tried, and no second code has repeated a spectrum.", "lab_check": "Six measured peaks of crystalline β-Ga₂O₃, In₂O₃ and Mg(OH)₂ were compared with our nearest ones. On the scale that we had fixed beforehand, from the highest peaks of ZnO and MgO, r²SCAN's with a whole hole were 1.0 eV off on average, or 30% of the peaks' spacing, which misses our bar of 15%. That matched different peaks of MgO, so after seeing the spectra we set the scale here on ZnO alone. On it the miss is 0.5 eV (15%) with a whole hole in either functional, which is no fresh test. Half a hole does as well on the oxides, but gives no separate first peak in the hydroxide. The heights weren't checked, and we found no measured spectrum of a film like these or of a defect.", "series": "O K edges: oxygen vacancies in amorphous In–Ga–Zn oxide (In:Ga:Zn = 4:2:3)", "cell": {"name": "cell 2, site 78", "atoms_with_no_defect": "In32 Ga16 Zn24 O96", "side_Å": 12.93, "film's_density_g/cm³": 6.04}, "charge": "0", "metals_about_the_vacant_site_in_the_perfect_film": "In4", "atoms_within_4_Å_of_the_defect_or_described_below,_by_their_numbers_in_this_cell,_xyz_in_Å": "the vacant site: 0.00 0.00 0.00; In 28: -0.62 1.15 1.82; In 20: 0.84 -1.25 1.67; In 7: -2.12 -1.06 -0.13; In 11: 2.00 -0.27 -1.38; O 143: 2.43 -0.13 0.66; O 145: 1.52 1.70 -1.59; O 135: -1.08 -1.99 -1.69; O 77: -1.27 -2.25 1.49; O 99: 1.24 2.31 1.51; O 81: -2.61 0.52 -1.52; O 131: -2.72 0.45 1.38; In 4: 0.51 3.08 -0.34; O 75: -1.43 2.86 0.85; O 76: 2.46 -2.35 -1.05; O 90: 1.27 -0.97 -3.22; Zn 54: 2.49 1.01 2.53; O 126: -0.69 3.06 -2.09; In 0: -3.19 2.05 -0.02; In 27: -0.84 -1.09 -3.62; O 152: 1.35 -3.26 1.78", "O": "atom 145", "is": "the most changed O within 4 Å", "neighbours_(and_how_many_O_each_metal_has)": "Zn at 1.95 Å (5 O), In at 2.04 Å (5 O), In at 2.12 Å (6 O)", "from_the_defect_Å": 2.78, "in_the_perfect_film": "Zn at 1.97 Å (5 O), In at 2.10 Å (6 O), Ga at 2.14 Å (5 O), In at 2.23 Å (6 O)", "moved_from_there_Å": 0.57, "initial-state_shift_in_r²SCAN_eV": -0.75, "of_which_the_change_from_the_perfect_film_eV": -0.47, "absorption_in_the_perfect_film": {"cross-section_in_Mb_at_every_0.5_eV_from_528_eV": {"r²SCAN, whole hole": "0.00 0.00 0.00 0.00 0.01 0.03 0.07 0.16 0.33 0.54 0.72 0.77 0.78 0.92 1.01 0.90 0.81 0.75 0.69 0.71 0.72 0.75 0.75 0.67 0.55 0.49 0.47 0.47 0.45 0.41 0.39 0.35 0.30 0.26 0.25 0.27 0.31 0.34 0.33 0.34 0.35", "r²SCAN, half a hole": "0.00 0.00 0.00 0.01 0.02 0.06 0.11 0.21 0.34 0.51 0.71 0.76 0.79 0.92 0.96 0.94 0.96 0.92 0.87 0.84 0.88 1.02 1.02 0.86 0.71 0.63 0.60 0.58 0.54 0.52 0.50 0.42 0.34 0.31 0.31 0.35 0.39 0.39 0.39 0.38 0.38", "LAK, whole hole": "0.00 0.00 0.00 0.00 0.01 0.03 0.08 0.17 0.34 0.53 0.69 0.75 0.79 0.94 0.97 0.86 0.79 0.70 0.63 0.65 0.68 0.72 0.73 0.64 0.54 0.47 0.45 0.46 0.44 0.40 0.38 0.34 0.30 0.26 0.25 0.27 0.31 0.33 0.33 0.34 0.34"}, "peaks_in_eV_(and_Mb)": {"r²SCAN, whole hole": "534.9 (1.01), 538.8 (0.76)", "r²SCAN, half a hole": "534.9 (0.97), 538.7 (1.05)", "LAK, whole hole": "534.8 (0.98), 538.8 (0.74)"}, "edge_eV": {"r²SCAN, whole hole": 531.8, "r²SCAN, half a hole": 531.66, "LAK, whole hole": 531.77}, "mean_energy_eV": {"r²SCAN, whole hole": 538.36, "r²SCAN, half a hole": 538.59, "LAK, whole hole": 538.36}}, "absorption_with_the_defect": {"cross-section_in_Mb_at_every_0.5_eV_from_528_eV": {"r²SCAN, whole hole": "0.00 0.00 0.00 0.01 0.04 0.13 0.29 0.38 0.40 0.51 0.72 0.83 0.76 0.63 0.57 0.63 0.72 0.68 0.61 0.55 0.56 0.67 0.75 0.69 0.62 0.60 0.55 0.45 0.39 0.42 0.48 0.49 0.44 0.37 0.33 0.32 0.32 0.32 0.31 0.31 0.33", "r²SCAN, half a hole": "0.00 0.00 0.01 0.03 0.10 0.23 0.34 0.36 0.42 0.59 0.80 0.91 0.83 0.66 0.60 0.67 0.78 0.80 0.70 0.63 0.67 0.82 0.86 0.80 0.80 0.79 0.68 0.55 0.53 0.57 0.59 0.57 0.48 0.41 0.40 0.39 0.38 0.36 0.34 0.35 0.37", "LAK, whole hole": "0.00 0.00 0.00 0.01 0.05 0.17 0.31 0.36 0.37 0.49 0.73 0.83 0.72 0.59 0.55 0.64 0.71 0.66 0.58 0.52 0.53 0.65 0.72 0.67 0.60 0.57 0.53 0.45 0.39 0.41 0.48 0.49 0.43 0.36 0.31 0.31 0.32 0.32 0.31 0.31 0.32"}, "peaks_in_eV_(and_Mb)": {"r²SCAN, whole hole": "533.5 (0.83), 536.1 (0.72), 539.0 (0.75), 543.3 (0.49)", "r²SCAN, half a hole": "533.5 (0.92), 536.3 (0.81), 538.8 (0.87), 543.0 (0.59)", "LAK, whole hole": "533.4 (0.83), 536.0 (0.71), 539.0 (0.72), 543.3 (0.49)"}, "edge_eV": {"r²SCAN, whole hole": 530.86, "r²SCAN, half a hole": 530.58, "LAK, whole hole": 530.77}, "mean_energy_eV": {"r²SCAN, whole hole": 538.5, "r²SCAN, half a hole": 538.58, "LAK, whole hole": 538.47}}, "change_from_the_perfect_film_eV": {"edge": {"r²SCAN, whole hole": -0.93, "r²SCAN, half a hole": -1.08, "LAK, whole hole": -1.0}, "mean energy": {"r²SCAN, whole hole": 0.13, "r²SCAN, half a hole": 0.0, "LAK, whole hole": 0.11}}, "run_times": ["r²SCAN ground state, with core levels and field gradients, in VASP, 2 runs (167 to 168 atoms): 508 to 518 s each on 16 vCPUs (Intel Xeon).", "r²SCAN single point with a core hole, and its absorption at that density, in VASP, 2 runs (167 to 168 atoms): 2,303 to 2,323 s each on 16 vCPUs (Intel Xeon).", "r²SCAN single point with half a core hole, and its absorption at that density, in VASP, 2 runs (167 to 168 atoms): 2,164 to 2,313 s each on 16 vCPUs (AMD EPYC).", "LAK single point with a core hole, and its absorption at that density, in VASP, 2 runs (167 to 168 atoms): 1,675 to 2,931 s each on 16 vCPUs (AMD EPYC, Intel Xeon).", "LAK ground state, with core levels and field gradients, in VASP, 2 runs (167 to 168 atoms): 656 to 962 s each on 16 vCPUs (Intel Xeon)."]}